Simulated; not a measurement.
{"title": "On GaN(0001), with three F for every four top Ga atoms, one Ga atom takes 3 Me₂amd in exchange for the surface's halide", "sort": "ligand exchange", "process": "A model of a step in thermal atomic layer etching. Materials and reagents are varied systematically, so this pair needn't be a known or workable etch.", "surface": "GaN(0001), with three F for every four top Ga atoms. The reacting atom is one of the top Ga atoms, chosen for its bonds to F. It starts with 3 N and 3 F as neighbours, of which no F is terminal.", "notation": "Each energy is that of its equation's right side less the left, so it's negative where energy is released. What isn't in square brackets is a gas. Me₂amd is N,N'-dimethylacetamidinate.", "series": [{"series": "On fluorides and fluorinated surfaces, a metal atom takes 3 Me₂amd in exchange for the surface's halide", "what_changes": "the surface", "here": "GaN(0001), with three F for every four top Ga atoms"}, {"series": "On GaN(0001), with three F for every four top Ga atoms, one Ga atom takes 3 of an anionic ligand in exchange for the surface's halide", "what_changes": "the ligand", "here": "Me₂amd"}, {"series": "On GaN(0001), with three F for every four top Ga atoms, one Ga atom takes one Me₂amd after another", "what_changes": "their number", "here": 3}, {"series": "On fluorides and fluorinated surfaces, a metal atom takes as many Me₂amd as its valence", "what_changes": "the surface", "here": "GaN(0001), with three F for every four top Ga atoms"}], "method": {"slab": "The slab was cut from the bulk crystal, with 4 bilayers, and H on three in four of the back's N atoms, which fills its bands. The lowest 2 bilayers and those H are held. A search with a learned potential then led to a lower form of its top, which DFT confirmed and relaxed. For this record DFT relaxed all but the 76 held atoms of the slab's 152 (Ga₆₄N₆₄H₁₂F₁₂), in a periodic cell of 12.71 by 12.71 Å at 120° (1.40 nm²) that is 30 Å high.", "dft": "Plane-wave PAW DFT in our DFT code, with a cutoff of 570 eV (around which the plane waves fade out), the Γ point alone, Gaussian smearing of 0.02 eV and a dipole correction. Each gas is one molecule in a box, at the same cutoff. Structures were converged on r²SCAN+rVV10's own forces, to 0.03 eV/Å unless a doubt says otherwise, by our optimiser, in which a learned potential only chooses the next point. Each energy is then a single point with a search for lower electronic states, magnetic ones included. The values in HSE06-D3(BJ), rev-vdW-DF2, RPBE and ωB97M-V are such single points on r²SCAN+rVV10's structures, and not those methods' own minima or saddles. RPBE has no dispersion term, so can put a state that dispersion binds, as it does a large adsorbed molecule, far too high.", "search": "Each changed surface was searched with the potential PET-MAD-S 1.6, learned from r²SCAN without spin, with D3(BJ) added, in 576 relaxations from random starts, short hot dynamics, ligands placed anew and hops of anions. Only forms in which every ligand is whole and bonded to the reacting atom, and no other metal atom has moved by over 1.6 Å, were counted. Those counts include a deeper search, from new starts and with more moves of anions, for the surface with 2 Me₂amd on its Ga atom and 2 F fewer and the surface with 3 Me₂amd on its Ga atom and 3 F fewer. More starts were then made from these states' forms and their relatives' (with other ligands, or more or fewer, on this slab or a like one), and most were first relaxed and ranked with a second learned potential. Such a start led DFT to the given form of [the surface with 2 Me₂amd on its Ga atom and 2 F fewer] and [the surface with 3 Me₂amd on its Ga atom and 3 F fewer]. This record's counts and times leave out that ranking, and the starts that weren't kept. Molecules' shapes and spins were searched with the learned potential OrbMol-v2. DFT relaxed the lowest one or few of each, and its own lowest is given. A lower form may exist."}, "known_errors": ["This sort missed our check against the temperatures at which chlorosilanes and TiCl₄ begin to etch fluoride powders, which tests only an order. Over 17 cases, the energy of an atom's whole removal from one flat face in r²SCAN+rVV10 put 28 of 38 like pairs (74%) in the measured order, where the mark was 75% and chance gives 50%. Those cases rest on seven slabs, and no other ligand or sort of surface was tested.", "A search with twice the effort and another seed led DFT to a form of one of the changed surfaces over 0.1 eV lower in 11 of 46 repeated cases (by up to 1.33 eV). Those repeats were made without any deeper search. On halides, slabs with 1.5 to 2.1 times the atoms changed 12 cases' energies by 0.076 eV on average (2.1% of their mean size), and by at most 0.22. VASP, on the same structures and where it found the same total moments, changed 26 cases' energies by 0.035 eV on average (1.3% of their mean size), and by at most 0.18. A finer k-mesh changed 24 cases' energies by 0.007 eV on average (0.2% of their mean size), and by at most 0.08.", "With two or more ligands on the atom, one search alone can miss a far lower form. ", "Molecules and crystals passed our check of the changes between like cases, against measured or tabulated enthalpies, which include the vibrations that these energies lack. r²SCAN+rVV10's mean errors, with their shares of the enthalpies' mean size, were 0.17 eV (5%) for 19 sublimations of halides, 0.10 eV (9%) for 13 gaseous dimers and adducts, 0.31 eV (33%) for 9 gas reactions that each exchange two to four F for Cl (half of it from InF₃ alone) and 0.33 eV (35%) for 4 reactions that form gaseous acetylacetonates. In the first two groups its values mostly lie above the enthalpies. On r²SCAN+rVV10's structures the four shares were 4, 8, 50 and 52% in HSE06-D3(BJ); 11, 10, 39 and 46% in rev-vdW-DF2; 43, 42, 41 and 53% in RPBE; 4, 5, 35 and 24% in ωB97M-V.", "Energies are electronic ones, extrapolated to no smearing, with no zero-point, thermal or entropy terms and no spin–orbit coupling. They hold for this slab and coverage, and the slab's size wasn't varied for this case.", "These are differences between minima. No barrier was calculated, nor any decomposition of the ligands, and each gas is the one written molecule, though some would condense or form larger ones."], "doubts": ["The slab is undoped, so the field of the crystal's spontaneous polarisation isn't screened by carriers."], "values": [{"quantity": "energy to take up the last ligand from its acid", "definition": "[the surface with 2 Me₂amd on its Ga atom and 2 F fewer] + H(Me₂amd) → [the surface with 3 Me₂amd on its Ga atom and 3 F fewer] + HF", "eV": {"r²SCAN+rVV10": -0.19, "HSE06-D3(BJ)": -0.27, "rev-vdW-DF2": -0.2, "ωB97M-V": -0.3}}], "notes": ["In the search for the surface with 2 Me₂amd on its Ga atom and 2 F fewer, the learned potential met a form 3.38 eV below the given one, in which a ligand was no longer bonded to the reacting atom, and which DFT didn't calculate. That form was passed over, so the state may be metastable.", "With 2 Me₂amd, the Ga atom has moved 5.2 Å from its site, and is already partly removed, with no bond left to the N of the crystal.", "In the search for the surface with 3 Me₂amd on its Ga atom and 3 F fewer, the learned potential met a form 3.78 eV below the given one, in which a ligand was no longer bonded to the reacting atom, and which DFT didn't calculate. That form was passed over, so the state may be metastable.", "With 3 Me₂amd, the Ga atom has moved 5.4 Å from its site, and is already partly removed, with no bond left to the N of the crystal."], "states": {"about": "All of these are r²SCAN+rVV10's, unless a key names another method. An atom's number is its place in the cell, and a bonded neighbour is any atom within about 1.3 times the sum of the covalent radii. A slab's gap and edges are those of the whole thin slab at its k-points, surface states and underside included, so they aren't the material's own. The dipole is the whole cell's, and is positive where its positive end is on top. Numbers differ from state to state. Positions are those of the reacting atom, its ligands and their bonded neighbours, or of the atoms around a vacancy, with the vacuum along +z.", "each": [{"state": "the starting surface", "formula": "Ga₆₄N₆₄H₁₂F₁₂", "bonded_neighbours_Å": {"Ga127": "N107 1.98, N111 1.98, N100 1.99, F144 2.08, F147 2.12, F151 2.23"}, "bonds_that_tie_it_to_the_surface_Å": {"Ga127": [1.98, 1.98, 1.99, 2.08, 2.12, 2.23]}, "bader_charges_e": {"Ga127": 1.9}, "gap_eV": {"r²SCAN+rVV10": 2.46, "HSE06-D3(BJ)": 3.31}, "band_edges_from_the_vacuum_eV": {"r²SCAN+rVV10": {"highest_filled": -8.17, "lowest_empty": -5.71}, "HSE06-D3(BJ)": {"highest_filled": -8.77, "lowest_empty": -5.46}}, "dipole_e_Å": -3.0, "positions_Å": "N100 4.76 9.99 14.63; N107 3.06 7.34 14.71; N111 1.66 10.11 14.63; Ga127 3.17 9.15 15.49; F144 3.44 10.85 16.66; F147 4.53 8.06 16.69; F151 1.40 8.51 16.68"}, {"state": "the surface with 2 Me₂amd on its Ga atom and 2 F fewer", "formula": "Ga₆₄C₈H₃₀N₆₈F₁₀", "other_starts_relaxed_by_dft_lie_higher_by_eV": [0.87, 0.88, 0.88, 0.98], "bonded_neighbours_Å": {"Ga127": "F148 1.75, F144 1.82, N151 1.96, N170 1.96"}, "bonds_that_tie_it_to_the_surface_Å": {"Ga127": [1.82]}, "ligands'_bonds_to_metal_atoms_Å": ["Me₂amd: N151–Ga114 2.15, N151–Ga127 1.96, N155–Ga121 2.00", "Me₂amd: N166–Ga122 2.01, N170–Ga126 2.13, N170–Ga127 1.96"], "rise_from_its_starting_place_Å": 2.47, "bader_charges_e": {"Ga127": 1.9, "N151": -1.24, "N155": -1.33, "N166": -1.33, "N170": -1.25, "sum over the ligands": -0.64}, "gap_eV": {"r²SCAN+rVV10": 1.56, "HSE06-D3(BJ)": 2.4}, "dipole_e_Å": -1.42}, {"state": "the surface with 3 Me₂amd on its Ga atom and 3 F fewer", "formula": "Ga₆₄C₁₂H₃₉N₇₀F₉", "other_starts_relaxed_by_dft_lie_higher_by_eV": [1.28, 1.33, 1.46], "bonded_neighbours_Å": {"Ga127": "F144 1.91, N169 1.96, N184 2.04, N150 2.04, N165 2.08, C167 2.45"}, "bonds_that_tie_it_to_the_surface_Å": {"Ga127": [1.91]}, "ligands'_bonds_to_metal_atoms_Å": ["Me₂amd: N150–Ga114 2.15, N150–Ga127 2.04, N154–Ga121 2.00", "Me₂amd: N165–Ga127 2.08, N169–Ga127 1.96", "Me₂amd: N180–Ga122 2.01, N184–Ga126 2.12, N184–Ga127 2.04"], "rise_from_its_starting_place_Å": 2.73, "bader_charges_e": {"Ga127": 1.81, "N150": -1.24, "N154": -1.32, "N165": -1.32, "N169": -1.35, "N180": -1.33, "N184": -1.25, "sum over the ligands": -1.23}, "gap_eV": {"r²SCAN+rVV10": 1.55, "HSE06-D3(BJ)": 2.38}, "band_edges_from_the_vacuum_eV": {"r²SCAN+rVV10": {"highest_filled": -3.84, "lowest_empty": -2.3}, "HSE06-D3(BJ)": {"highest_filled": -4.43, "lowest_empty": -2.05}}, "dipole_e_Å": -0.43, "positions_Å": "Ga114 3.14 14.60 15.38; Ga121 1.63 11.90 15.29; Ga122 7.90 11.93 15.36; Ga126 6.38 14.62 15.39; Ga127 4.76 13.51 18.22; F144 4.77 12.02 17.02; N150 2.97 14.15 17.47; C151 2.70 15.48 18.12; C152 2.10 13.12 17.96; C153 1.52 13.31 19.32; N154 1.87 12.05 17.27; C155 1.36 10.83 17.92; H156 3.43 16.20 17.75; H157 1.70 15.81 17.87; H158 2.80 15.42 19.20; H159 2.28 13.54 20.07; H160 0.93 12.45 19.63; H161 0.84 14.17 19.25; H162 0.27 10.83 17.95; H163 1.73 9.98 17.35; H164 1.76 10.74 18.94; N165 4.76 14.36 20.12; C166 4.73 15.57 20.91; C167 4.87 13.15 20.63; C168 5.00 12.84 22.09; N169 4.88 12.22 19.68; C170 5.04 10.80 19.87; H171 5.63 15.69 21.51; H172 3.86 15.61 21.58; H173 4.66 16.43 20.24; H174 4.56 13.62 22.70; H175 4.55 11.88 22.32; H176 6.07 12.78 22.35; H177 4.13 10.34 20.29; H178 5.87 10.56 20.54; H179 5.24 10.33 18.91; N180 7.73 12.19 17.35; C181 8.43 11.13 18.08; C182 7.41 13.26 18.00; C183 7.95 13.48 19.38; N184 6.51 14.23 17.47; C185 6.79 15.59 18.04; H186 7.91 10.89 19.01; H187 9.47 11.40 18.27; H188 8.41 10.22 17.50; H189 8.99 13.81 19.25; H190 7.96 12.56 19.94; H191 7.41 14.24 19.93; H192 6.51 15.67 19.08; H193 7.84 15.82 17.92; H194 6.19 16.32 17.51"}, {"state": "H(Me₂amd)", "formula": "C₄H₁₀N₂", "other_starts_relaxed_by_dft_lie_higher_by_eV": [0.05], "bonded_neighbours_Å": {"H1": "N2 1.00"}, "bader_charges_e": {"H1": 0.39, "N6": -1.24}}, {"state": "HF", "formula": "HF", "bonded_neighbours_Å": {"H1": "F2 0.92"}, "bader_charges_e": {"H1": 0.72, "F2": -0.72}}]}, "run_times": ["r²SCAN+rVV10 relaxation in our DFT code, with the learned potential PET-MAD choosing the steps, 13 runs (152 to 194 atoms): 81 to 519 s each on 16 vCPUs (AMD EPYC, AMD EPYC 9755, Intel Xeon, Intel Xeon 6975P-C).", "r²SCAN+rVV10 single point in our DFT code, with a search for lower electronic states, 13 runs (152 to 194 atoms): 94 to 281 s each on 16 vCPUs (AMD EPYC, AMD EPYC 9755, Intel Xeon).", "search for low forms with the learned potential PET-MAD and D3(BJ), 6 runs (152 to 194 atoms): 2,043 to 8,494 s each on 16 vCPUs (AMD EPYC, Intel Xeon).", "rev-vdW-DF2 single point in our DFT code, with a search for lower electronic states, 3 runs (152 to 194 atoms): 152 to 184 s each on 16 vCPUs (AMD EPYC 9755, Intel Xeon).", "RPBE single point in our DFT code, with a search for lower electronic states, 3 runs (152 to 194 atoms): 108 to 164 s each on 16 vCPUs (AMD EPYC 9755, Intel Xeon).", "HSE06-D3(BJ) single point in our DFT code, with a search for lower electronic states (152 atoms): 371 s on 16 vCPUs (AMD EPYC).", "ωB97M-V single point in our DFT code, with a search for lower electronic states (152 atoms): 1,435 s on 16 vCPUs (Intel Xeon).", "HSE06-D3(BJ) single point in our DFT code, with a search for lower electronic states, 2 runs (180 to 194 atoms): 19 to 20 s each on one H100.", "ωB97M-V single point in our DFT code, with a search for lower electronic states, 2 runs (180 to 194 atoms): 45 to 46 s each on one H100.", "search for a molecule's low forms with the learned potential OrbMol-v2, 2 runs (2 to 16 atoms): 16 to 80 s each on 8 vCPUs (AMD EPYC).", "r²SCAN+rVV10 relaxation of a molecule in our DFT code, with the learned potential OrbMol-v2 choosing the steps, 3 runs (2 to 16 atoms): 12 to 30 s each on 16 vCPUs (AMD EPYC).", "r²SCAN+rVV10 single point of a molecule in our DFT code, with a search for lower electronic states, 3 runs (2 to 16 atoms): 32 to 47 s each on 8 vCPUs (AMD EPYC).", "rev-vdW-DF2 single point of a molecule in our DFT code, with a search for lower electronic states, 2 runs (2 to 16 atoms): 18 to 47 s each on 8 vCPUs (AMD EPYC).", "RPBE single point of a molecule in our DFT code, with a search for lower electronic states, 2 runs (2 to 16 atoms): 9 to 29 s each on 8 vCPUs (AMD EPYC).", "HSE06-D3(BJ) single point of a molecule in our DFT code, with a search for lower electronic states (16 atoms): 27 s on 16 vCPUs (AMD EPYC).", "ωB97M-V single point of a molecule in our DFT code, with a search for lower electronic states (16 atoms): 129 s on 16 vCPUs (AMD EPYC).", "HSE06-D3(BJ) single point of a molecule in our DFT code, with a search for lower electronic states (2 atoms): 19 s on 8 vCPUs (AMD EPYC).", "ωB97M-V single point of a molecule in our DFT code, with a search for lower electronic states (2 atoms): 66 s on 8 vCPUs (AMD EPYC)."]}